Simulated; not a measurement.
{"formula": "Gd3MnAlS7", "space_group": "P6_3", "property": "band gap and magnetic moments under pressure", "method": {"name": "r²SCAN, from cells of slightly less and more volume with the shape and atoms relaxed, at 0 K", "program": "dft", "known_error": "In our tests of r²SCAN on nine mostly stiff crystals without moments, the gap's dE/d ln V was on average 1.0 eV from the measured one and its dE/dP 7 meV per GPa, though a soft crystal's error per GPa can be many times that, and those tests say nothing of a magnet's slopes."}, "notes": ["The remaining notes are on the crystal's structure and ground state.", "r²SCAN can choose the wrong magnetic order, or give one to a crystal that really has none."], "caution": "Some of these results are doubtful; see the notes after them.", "values": {"gap_slope_with_pressure_meV_per_GPa": -12.2, "gap_slope_with_log_volume_eV": 0.77, "least_direct_gap_slope_with_log_volume_eV": 0.6, "log_moment_slope_with_log_volume": 0.04, "hydrostatic_bulk_modulus_GPa": 62.8}, "structure": {"cell": {"a": 9.764, "c": 6.155}, "sites": [["Gd", "6c", 0.1512, 0.3791, 0], ["Mn", "2a", 0, 0, 0.3169], ["Al", "2b", "1/3", "2/3", 0.423], ["S", "2b", "1/3", "2/3", 0.7856], ["S", "6c", 0.1016, 0.2407, 0.582], ["S", "6c", 0.0941, 0.5732, 0.27]], "relaxed_in": "r²SCAN", "starting_structure": "a calculated one from the Materials Project"}, "ground_state": {"method": "r²SCAN", "program": "dft", "energy_above_hull_meV_per_atom": 2, "band_gap_eV": 1.76, "magnetic_order": "antiferromagnetic"}, "notes_on_the_results": {"notes": ["With 2% less and more volume (steps of 0.02 in ln V), and the shape and atoms relaxed, in the same magnetic order, the pressure changes by +1.32 and −1.20 GPa, which is a bulk modulus of 62.8 GPa. Each 1% of volume changes a by 0.32% and c by 0.36%.", "The r²SCAN gap changes by −18 meV when squeezed and by +13 meV when stretched, so dE/d ln V is 0.77 eV and dE/dP is −12.2 meV per GPa.", "The least direct gap changes by −15 meV when squeezed and by +9 meV when stretched, so its dE/d ln V is 0.60 eV and its dE/dP is −9.6 meV per GPa. The two sides differ, so that slope is rough.", "The integral of the spin density's size, which is 2.17 μB per atom, changes by −0.09% when squeezed and by +0.08% when stretched, so d ln m/d ln V is 0.04.", "A slope of under 1 eV in the volume is within the method's error, so even its sign is unsure.", "The remaining notes are on the crystal's structure and ground state.", "Without a U, the gap in r²SCAN of a compound with moments on an open d shell can be several times too narrow."]}, "run_times": {"this_property": ["r²SCAN relaxation in a fixed cell, 9 runs (48 atoms, 40 k-points, spin-polarised): from 1.9 min (3 steps) to 3.3 min (4 steps) on 16 vCPUs, summing to 23 min.", "r²SCAN single point with band energies, 3 runs (48 atoms, 40 k-points, bands at 43 k-points, spin-polarised): 2.3 to 3.1 min each on 16 vCPUs (AMD EPYC), summing to 7.8 min.", "Together these used 8.1 vCPU-hours."]}}